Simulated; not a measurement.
{"formula": "C8H14Cl2N10", "space_group": "P-1", "property": "electric field gradients and quadrupole couplings", "method": {"name": "r²SCAN+rVV10", "program": "dft", "known_error": "In our tests on 74 crystals, 83 quadrupole couplings of various elements lay typically 10% from the measured ones, and within 25% four times in five, though small ones can be far off."}, "notes": ["The gradients are for atoms at rest. Vzz is the tensor's principal value of largest size. A coupling is the size of eQVzz/h, for the isotope's tabulated quadrupole moment Q (Stone, IAEA, INDC(NDS)-0833, 2021). A site's number counts its element's sites in the structure's order.", "Our tests had no ²H, and no ¹⁴N in a molecule. Where water or a CH₃, NH₃ or NH₄ group turns, a measured coupling is an average, and can be far smaller.", "The remaining notes are on the crystal's structure and ground state.", "In a crystal of molecules, the gap in r²SCAN+rVV10 was typically 35 to 45% narrower than by G₀W₀ in our tests."], "caution": "Some of these results are doubtful; see the notes after them.", "values": {"sites": {"C1": {"Vzz_1e21_V_per_m2": 1.13, "asymmetry": 0.78}, "C2": {"Vzz_1e21_V_per_m2": 3.61, "asymmetry": 0.22}, "C3": {"Vzz_1e21_V_per_m2": -2.45, "asymmetry": 0.22}, "C4": {"Vzz_1e21_V_per_m2": 2.21, "asymmetry": 0.95}, "H1": {"Vzz_1e21_V_per_m2": 3.24, "asymmetry": 0.16, "isotope": "2H", "quadrupole_coupling_size_MHz": 0.224, "highest_NQR_line_MHz": 0.177}, "H2": {"Vzz_1e21_V_per_m2": 2.77, "asymmetry": 0.09, "isotope": "2H", "quadrupole_coupling_size_MHz": 0.191, "highest_NQR_line_MHz": 0.148}, "H3": {"Vzz_1e21_V_per_m2": 3.01, "asymmetry": 0.19, "isotope": "2H", "quadrupole_coupling_size_MHz": 0.208, "highest_NQR_line_MHz": 0.166}, "H4": {"Vzz_1e21_V_per_m2": 3.35, "asymmetry": 0.15, "isotope": "2H", "quadrupole_coupling_size_MHz": 0.231, "highest_NQR_line_MHz": 0.182}, "H5": {"Vzz_1e21_V_per_m2": 2.76, "asymmetry": 0.09, "isotope": "2H", "quadrupole_coupling_size_MHz": 0.191, "highest_NQR_line_MHz": 0.147}, "H6": {"Vzz_1e21_V_per_m2": 2.9, "asymmetry": 0.17, "isotope": "2H", "quadrupole_coupling_size_MHz": 0.201, "highest_NQR_line_MHz": 0.159}, "H7": {"Vzz_1e21_V_per_m2": 3.02, "asymmetry": 0.19, "isotope": "2H", "quadrupole_coupling_size_MHz": 0.209, "highest_NQR_line_MHz": 0.166}, "N1": {"Vzz_1e21_V_per_m2": -9.33, "asymmetry": 0.34, "isotope": "14N", "quadrupole_coupling_size_MHz": 4.61, "highest_NQR_line_MHz": 3.85}, "N2": {"Vzz_1e21_V_per_m2": -7.81, "asymmetry": 0.5, "isotope": "14N", "quadrupole_coupling_size_MHz": 3.86, "highest_NQR_line_MHz": 3.37}, "N3": {"Vzz_1e21_V_per_m2": -7.7, "asymmetry": 0.78, "isotope": "14N", "quadrupole_coupling_size_MHz": 3.8, "highest_NQR_line_MHz": 3.59}, "N4": {"Vzz_1e21_V_per_m2": -12.2, "asymmetry": 0.94, "isotope": "14N", "quadrupole_coupling_size_MHz": 6.05, "highest_NQR_line_MHz": 5.97}, "N5": {"Vzz_1e21_V_per_m2": 8.27, "asymmetry": 0.9, "isotope": "14N", "quadrupole_coupling_size_MHz": 4.09, "highest_NQR_line_MHz": 3.98}, "Cl": {"Vzz_1e21_V_per_m2": 1.61, "asymmetry": 0.92, "Vzz_axis": "at 37° to the line to its nearest atom, an H", "isotope": "35Cl", "quadrupole_coupling_size_MHz": 3.19, "highest_NQR_line_MHz": 1.81}}}, "structure": {"cell": {"a": 6.448, "b": 7.008, "c": 8.452, "alpha": 99.04, "beta": 105.66, "gamma": 116.19}, "sites": [["C", "2i", 0.0137, 0.2934, 0.0966], ["C", "2i", 0.0226, 0.9687, 0.4246], ["C", "2i", 0.1469, 0.2055, 0.896], ["C", "2i", 0.1643, 0.1364, 0.7343], ["H", "2i", 0.0702, 0.6164, 0.6984], ["H", "2i", 0.2132, 0.013, 0.4438], ["H", "2i", 0.2597, 0.7602, 0.2843], ["H", "2i", 0.3045, 0.7149, 0.9041], ["H", "2i", 0.3511, 0.1716, 0.7485], ["H", "2i", 0.3568, 0.3853, 0.2981], ["H", "2i", 0.3924, 1.0084, 0.2556], ["N", "2i", 0.0531, 0.7872, 0.077], ["N", "2i", 0.1286, 0.6735, 0.8298], ["N", "2i", 0.2447, 0.3286, 0.1689], ["N", "2i", 0.2839, 0.8385, 0.1922], ["N", "2i", 0.3296, 0.2757, 0.0464], ["Cl", "2i", 0.3384, 0.6569, 0.5268]], "relaxed_in": "r²SCAN+rVV10", "starting_structure": "a measured one from the Crystallography Open Database"}, "ground_state": {"method": "r²SCAN+rVV10", "program": "dft", "energy_above_hull_meV_per_atom": 231, "magnetic_order": "none"}, "notes_on_the_results": {"notes": ["By Löwdin's projections, Cl's p orbital along the axis of Vzz holds 1.87 electrons, and the two across it 1.92 each on average. These counts move charge from anions to cations, so they compare only between sites with like neighbours, and to about 0.03 electron. In our tests an imbalance of under 0.2 electron followed the gradient poorly.", "Where the asymmetry is near 1, Vzz's sign and axis say little."]}, "run_times": {"this_property": ["r²SCAN+rVV10 single point with electric field gradients (34 atoms, 140 k-points): 15 s on 16 vCPUs (Intel Xeon).", "r²SCAN+rVV10 single point (34 atoms, 140 k-points): 24 s on 16 vCPUs (Intel Xeon).", "Together these used 10 vCPU-minutes."]}}